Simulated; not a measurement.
{"formula": "CoRhPd2As2", "space_group": "P-4m2", "property": "orbital make-up of the electronic states", "method": {"name": "r²SCAN, with Löwdin's projections of the states", "program": "our DFT code", "known_error": "In our tests on 61 crystals, our DFT code and VASP agreed within 0.05 eV on a centre and 1 point on a share nine times in ten, but another choice of orbitals often changes a share by 10 to 60% of itself, and typically moves a centre by 0.1 eV, or by 0.3 for an early metal's d and 0.7 for a metal's p."}, "notes": ["Our DFT code projects the states on free atoms' orbitals, made orthogonal by Löwdin's method, and our own script averages over energy, so counts and shares are approximate.", "A shell's centre is the mean energy of the middle 80% of its filled states, over all its element's atoms, and its marks are the means around their 10% and 90% points. Its count includes its share of the bonds, so a formally empty shell has one too.", "Energies are from the Fermi level, and states are counted down to −12 eV, or −17 for As 4s and As 4p. A shell may have gaps between its marks, so its centre is a mean and needn't be a level. Weight in a distant band can pull a mark far out, and the centre too.", "Densities of states are of both spins, and are converged to about 5%, except beside narrow peaks and in dips. Those at the Fermi level are averaged over about 0.1 eV, so beside a steep edge they take in its tail.", "The rest of the states lies in shells that aren't named, such as most elements' outer s, or in no orbital, as between the atoms. Most metals' empty p shells aren't projected on, so their neighbours' counts and shares take in part of that weight.", "The remaining notes are on the crystal's structure and ground state.", "r²SCAN puts the magnetic metals Cr, Fe and Co too low in energy beside many of their compounds, so one that has been made can seem unstable, most of all where that element is among its competing phases."], "values": {"filled_shells": {"Co 3d": {"electrons_per_atom": 8.0, "centre_eV": -1.66, "lower_mark_eV": -4.0, "upper_mark_eV": -0.7}, "Rh 4d": {"electrons_per_atom": 8.2, "centre_eV": -3.52, "lower_mark_eV": -6.1, "upper_mark_eV": -1.1}, "Pd 4d": {"electrons_per_atom": 9.2, "centre_eV": -3.08, "lower_mark_eV": -5.2, "upper_mark_eV": -1.4}, "As 4s": {"electrons_per_atom": 1.6, "centre_eV": -12.49, "lower_mark_eV": -13.3, "upper_mark_eV": -6.2}, "As 4p": {"electrons_per_atom": 3.5, "centre_eV": -5.18, "lower_mark_eV": -6.9, "upper_mark_eV": -1.9}}, "states_at_the_fermi_level_per_eV_per_atom": 0.16, "mean_states_per_eV_per_atom_in_ranges_from_the_fermi_level": {"−1.5 to 0 eV": 0.94, "−0.3 to 0 eV": 0.17, "0 to 0.3 eV": 0.16, "0 to 1.5 eV": 0.53}, "shares_at_the_fermi_level_percent": {"Pd 4d": 30, "Co 3d": 25, "As 4p": 22, "Rh 4d": 11, "As 4s": 5, "the rest": 7}, "states_at_the_fermi_level_per_eV_per_atom_of_its_element": {"Co 3d": 0.24, "Rh 4d": 0.1, "Pd 4d": 0.14, "As 4s": 0.025, "As 4p": 0.11}}, "structure": {"cell": {"a": 3.779, "c": 6.153}, "sites": [["Co", "1a", 0, 0, 0], ["Rh", "1b", 0.5, 0.5, 0], ["Pd", "2g", 0, 0.5, 0.3686], ["As", "2g", 0, 0.5, 0.7624]], "relaxed_in": "r²SCAN", "starting_structure": "a calculated one from the Open Quantum Materials Database"}, "ground_state": {"method": "r²SCAN", "program": "our DFT code", "energy_above_hull_meV_per_atom": 25, "magnetic_order": "none"}, "notes_on_the_results": {"notes": ["Within 1.5 eV of the Fermi level the density of states, per eV and atom and averaged over about 0.1 eV, is highest (1.71) at −1.05 eV. Within 1.5 eV of the Fermi level it is lowest (0.15) at +0.10 eV."]}, "run_times": {"this_property": ["Our DFT code, r²SCAN single point with density of states (6 atoms, 486 k-points, 3,179-point k-mesh for the density of states): 48 s on 4 vCPUs (AMD EPYC)."]}}